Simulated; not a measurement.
{"formula": "MgCo2S4", "space_group": "Fd-3m", "property": "relaxed structure and formation energy", "method": {"name": "r²SCAN", "program": "dft", "known_error": "On compounds other than oxides and halides in our tests, it missed measured formation enthalpies by 0.06 eV per atom and volumes by 1.6% on average. Its competing phases and elements may have used any of our builds. Put on one zero, their energies agreed within 0.13 meV per atom in nine of ten, but about one magnetic run in fifty ended in another state."}, "notes": ["A learned potential took the relaxation's first steps, and DFT finished it. No distortion of lower symmetry was looked for, except any that an order of spins or orbitals brings, so the crystal may be unstable against one.", "The hull is built from a list of measured and predicted phases of these elements, in the same method. Most of those were relaxed by a learned potential and then loosely by DFT, which in a few left the potential's cell as it was.", "In our tests the cohesive energies of 22 transition metals missed by 0.4 eV per atom on average, and a compound carries its elements' errors in proportion.", "The relaxed crystal is itself among the listed phases, one from the Materials Project.", "The gap in r²SCAN is typically 20 to 30% too narrow, by our tests."], "values": {"formation_energy_eV_per_atom": -0.777, "energy_above_hull_meV_per_atom": 71, "cohesive_energy_eV_per_atom": 4.06, "band_gap_eV": 1.15, "gap_is_direct": false, "least_direct_gap_eV": 1.31, "density_g_per_cm3": 3.87, "volume_Å3_per_atom": 16.59, "magnetic_order": "none", "dimensions_of_bonding": 3, "is_polar": false, "nearest_neighbours_Å": {"Co–S": 2.28, "Mg–S": 2.41}, "neighbours": {"Mg": "4 S at 2.41 Å [MgS₄ tetrahedron]", "Co": "6 S at 2.28 Å [CoS₆ octahedron, angles 81 to 99°]", "S": "3 Co at 2.28 Å and 1 Mg at 2.41 Å"}, "shortest_distances_of_other_pairs_Å": {"Co–Co": 3.45}, "lowest_mixture_of_other_formulas": [{"formula": "Co3S4", "space_group": "Fd-3m", "share_of_atoms": 0.5, "formation_energy_eV_per_atom": -0.541, "structure_is_from": "the Materials Project"}, {"formula": "MgS", "space_group": "Fm-3m", "share_of_atoms": 0.286, "formation_energy_eV_per_atom": -1.677, "structure_is_from": "the Materials Project"}, {"formula": "CoS2", "space_group": "Pa-3", "share_of_atoms": 0.214, "formation_energy_eV_per_atom": -0.46, "structure_is_from": "the Materials Project"}], "energy_above_that_mixture_meV_per_atom": 71}, "structure": {"origin_choice": 2, "cell": {"a": 9.758}, "sites": [["Mg", "8a", 0.125, 0.125, 0.125], ["Co", "16d", 0.5, 0.5, 0.5], ["S", "32e", 0.2674, 0.2674, 0.2674]], "relaxed_in": "r²SCAN", "before_relaxation": {"source": "a calculated one from the Materials Project", "space_group": "Fd-3m", "origin_choice": 2, "cell": {"a": 9.805}, "sites": [["Mg", "8a", 0.125, 0.125, 0.125], ["Co", "16d", 0.5, 0.5, 0.5], ["S", "32e", 0.2684, 0.2684, 0.2684]]}}, "notes_on_the_results": {"notes": ["Through its 4 S, Mg shares corners with 12 Co. Through its 6 S, Co shares edges with 6 Co, and corners with 6 Mg.", "The formation energy is relative to hcp Mg, ferromagnetic fcc Co (lower in r²SCAN than its usual form) and orthorhombic S₈.", "Learned potentials relaxed some other structures of this formula and put them higher, and DFT didn't calculate them. The nearest is in space group Imma, and is estimated to lie about 65 meV per atom higher.", "No lower state came from starting with parallel or opposed spins.", "The band gap is indirect, from a point near k = (0.41, 0.41, 0) to X. The least direct gap lies at a point near k = (0.95, 0.1, 0.1). Here k is in the reciprocal axes of the conventional cell."]}, "run_times": {"relaxation_and_ground_state": ["The learned potential PET-OMat, first guess at the structure, which DFT may not use (14 atoms): 12 s on 4 vCPUs (AMD EPYC).", "r²SCAN single point, 6 runs (14 atoms): from 4 s (3×3×3 k-mesh, light settings) to 19 s (5×5×5 k-mesh, spin-polarised, light settings) on 4 vCPUs (AMD EPYC), summing to 60 s.", "r²SCAN single point, 2 runs (28 atoms, 64 k-points, spin-polarised, light settings): 16 s each on 16 vCPUs (AMD EPYC).", "r²SCAN relaxation (14 atoms, 4×4×4 k-mesh, 5 steps): 8 s on 4 vCPUs (AMD EPYC).", "r²SCAN single point with band energies, 6 runs (14 atoms, 4×4×4 k-mesh): from 8 s (bands at 10 k-points) to 12 s (bands at 21 k-points) on 4 vCPUs (AMD EPYC), summing to 53 s.", "Together these used 17 vCPU-minutes."]}}